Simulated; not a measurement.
{"formula": "Ho(TeO3)Cl", "space_group": "Pnma", "property": "elastic stiffness", "method": {"name": "r²SCAN, from the stresses under strains of about 1% with the atoms relaxed, at 0 K", "program": "our DFT code", "known_error": "In our tests of r²SCAN on semiconductors and insulators without moments, the bulk modulus was typically 6% from the measured one (167 crystals), and the shear modulus 4%, mostly too high (57)."}, "notes": ["The constants are the independent ones, in Voigt's notation, with x along a and y in the plane of a and b.", "The first three moduli are a polycrystal's, as Hill's means of Reuss's and Voigt's bounds, and they give the sound speeds and the Debye temperature. The hydrostatic bulk modulus is a single crystal's, in the limit of zero pressure. The minimum conductivity is Cahill's estimate of what vibrations alone would carry in the same solid fully disordered, at high temperature, and isn't the crystal's.", "An elastically stable crystal can still have unstable vibrations.", "With 4f held in the core, any softening from those electrons' order or their response to a strain is left out. In our tests on 19 such crystals of trivalent lanthanides, eight of them elements, the bulk modulus was typically 4% from the measured one.", "The values leave out spin–orbit coupling.", "The remaining notes are on the crystal's structure and ground state.", "Ho is calculated as trivalent, with its 4f electrons held in the core, so their moment and levels are left out. Its PAW file is pslibrary's, regenerated with an added f projector that was set by agreement with VASP.", "The gap in r²SCAN is usually too narrow, but the 4f levels that are left out, above all Pr's and Tb's, can really lie inside a wide gap, and make the real one narrower still.", "The ground state's values with spin–orbit coupling are our DFT code's without it, plus the changes that VASP finds in r²SCAN, since our DFT code can't add it with our PAW files that hold 4f electrons in the core."], "caution": "Some of these results are doubtful; see the notes after them.", "values": {"bulk_modulus_GPa": 45.2, "shear_modulus_GPa": 21.2, "young_modulus_GPa": 55.1, "poisson_ratio": 0.3, "elastically_stable": true, "elastic_constants_GPa": {"C11": 41.8, "C12": 13.3, "C13": 36.4, "C22": 160, "C23": 30.4, "C33": 117, "C44": 22.0, "C55": 35.5, "C66": 5.1}, "density_g_per_cm3": 5.4, "hydrostatic_bulk_modulus_GPa": 37.1, "bulk_modulus_bounds_GPa": [37.1, 53.2], "shear_modulus_bounds_GPa": [14.0, 28.4], "universal_anisotropy_index": 5.6, "bulk_over_shear_modulus": 2.13, "young_moduli_along_x_y_z_GPa": [30.4, 152, 82.7], "linear_compressibilities_along_x_y_z_per_TPa": [22.1, 4.3, 0.57], "longitudinal_sound_speed_km_per_s": 3.69, "transverse_sound_speed_km_per_s": 1.98, "mean_sound_speed_km_per_s": 2.21, "debye_temperature_K": 246, "minimum_lattice_thermal_conductivity_W_per_m_K": 0.59}, "structure": {"cell": {"a": 7.381, "b": 6.936, "c": 9.04}, "sites": [["Ho", "4c", 0.0914, 0.25, 0.0362], ["Te", "4c", 0.1857, 0.25, 0.6306], ["Cl", "4c", 0.4239, 0.25, 0.1904], ["O", "4c", 0.2407, 0.25, 0.8299], ["O", "8d", 0.143, 0.5663, 0.0667]], "relaxed_in": "r²SCAN", "starting_structure": "a measured one from the Crystallography Open Database"}, "ground_state": {"method": "r²SCAN", "program": "our DFT code", "energy_above_hull_meV_per_atom": 0, "magnetic_order_without_4f_moments": "none"}, "notes_on_the_results": {"notes": ["The crystal is so anisotropic that its polycrystal's moduli are only a rough guide."]}, "run_times": {"this_property": ["Our DFT code, r²SCAN relaxation in a fixed cell for the elastic constants, 7 runs (24 atoms, 48 k-points): from 14 s (3 steps) to 33 s (6 steps) on 16 vCPUs (AMD EPYC), summing to 3.0 min."]}}